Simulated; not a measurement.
{"formula": "CdCr2PaO8", "space_group": "I-4m2", "property": "Bader charges", "method": {"name": "r²SCAN+U (U = 1 eV on Cr), with Bader's analysis of the density", "program": "our DFT code", "known_error": "In our tests on over 100 crystals, our DFT code's and VASP's mean charges of an element differed by 0.01 e in the median, and by about 0.3 e at most, in perchlorates, where our DFT code's match a calculation with all the electrons."}, "notes": ["Sites are numbered by element in the order of the structure's list, and are given only where an element's atoms differ by 0.05 e or more.", "A Bader charge is not an oxidation state: in a salt it's usually smaller, and in an alloy it also counts how the atoms share the space.", "Our own script averages the atoms' charges, and gives any maximum of the density on a bond between two like atoms of a non-metal or metalloid to those atoms.", "The values leave out spin–orbit coupling.", "The remaining notes are on the crystal's structure and ground state.", "Few compounds of Pa have been made, so a missing competing phase is likelier than usual.", "r²SCAN+U can choose the wrong magnetic order, or give one to a crystal that really has none."], "structure": {"cell": {"a": 7.023, "c": 6.405}, "sites": [["Cd", "2a", 0, 0, 0], ["Cr", "2b", 0, 0, 0.5], ["Cr", "2c", 0, 0.5, 0.25], ["Pa", "2d", 0, 0.5, 0.75], ["O", "8i", 0.1979, 0, 0.3317], ["O", "8i", 0.318, 0, 0.9242]], "relaxed_in": "r²SCAN+U (U = 1 eV on Cr)", "starting_structure": "a calculated one from the Alexandria database"}, "values": {"mean_charges_e": {"Cd": 1.46, "Cr": 2.06, "Pa": 3.05, "O": -1.08}, "charges_of_unlike_sites_e": {"O1": -1.12, "O2": -1.03}, "mean_basin_volumes_Å3": {"Cd": 13.3, "Cr": 8.0, "Pa": 14.9, "O": 14.2}}, "ground_state": {"method": "r²SCAN+U", "program": "our DFT code", "energy_above_hull_meV_per_atom": 126, "magnetic_order": "ferromagnetic"}, "notes_on_the_results": {"notes": ["The remaining notes are on the crystal's structure and ground state.", "The gap depends on the magnetic order: on the k-points of the final runs in r²SCAN+U, an order with opposed spins at +3.8 meV per Cr has a gap about 0.3 eV wider than the given order's.", "In our tests on oxides of tetravalent or pentavalent Cr, so narrow a gap in r²SCAN with a U was typically a quarter of HSE06's. So it may be several times too narrow, though the only one that we could set against measurement was too wide."]}, "run_times": {"this_property": ["Our DFT code, r²SCAN+U single point with Bader charges (12 atoms, 256 k-points, spin-polarised): 90 s on 4 vCPUs (Intel Xeon)."]}}